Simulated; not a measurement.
{"formula": "BaHgSbH", "space_group": "P3m1", "property": "refractive index and optical absorption", "method": {"name": "r²SCAN+rVV10 by independent particles, moved to HSE06's gap, without excitons, local fields, phonons or spin–orbit coupling", "program": "dft", "known_error": "In our test on PbTe, whose gap spin–orbit coupling nearly closes, this method falsely made it a solar cell of 28% efficiency."}, "notes": ["The remaining notes are on the crystal's structure and ground state.", "The ground state's two gaps alone don't show whether spin–orbit coupling has inverted the bands.", "With spin–orbit coupling a gap in r²SCAN+rVV10 is usually too narrow, unless the bands are inverted, so it needn't be nearer the real one than the gap without."], "caution": "Some of these results are doubtful; see the notes after them.", "values": {"refractive_index_at_long_wavelengths": 3.74, "electronic_permittivity": 14.0, "refractive_index_at_589_nm": 3.63, "refractive_index_at_589_nm_by_polarisation": {"across c": 3.69, "along c": 3.56}, "birefringence_at_long_wavelengths": 1.013, "birefringence_at_589_nm": 0.134, "abbe_number": null, "onset_of_direct_absorption_at_1_per_μm_eV": 0.55, "onset_above_band_gap_eV": 0.02, "onset_of_direct_absorption_at_10_per_μm_eV": 1.39, "direct_absorption_at_589_nm_per_μm": 17, "efficiency_of_an_ideal_solar_cell_0.5_μm_thick_by_direct_absorption_percent": 16.0}, "structure": {"cell": {"a": 4.744, "c": 5.22}, "sites": [["Ba", "1a", 0, 0, 0], ["Hg", "1b", "1/3", "2/3", 0.4243], ["Sb", "1c", "2/3", "1/3", 0.5627], ["H", "1b", "1/3", "2/3", 0.0596]], "relaxed_in": "r²SCAN+rVV10", "starting_structure": "a calculated one from the Alexandria database"}, "ground_state": {"method": "r²SCAN+rVV10", "program": "dft", "energy_above_hull_meV_per_atom": 0, "magnetic_order": "none"}, "notes_on_the_results": {"notes": ["Spin–orbit coupling takes much of HSE06's gap, so this spectrum, which lacks it, may be far from the real one.", "Every transition is moved up by 0.28 eV, which makes the least direct gap 0.53 eV, as in HSE06. That is also its band gap.", "The transition across r²SCAN+rVV10's least direct gap, at A, is allowed: its Kane energy 2|p|²/m is 8.26 eV, as a mean over polarisations (12 across c and 0.00 along c). That is summed over the 2 transitions within about 0.03 eV of the lowest.", "Some polarisation reaches 1 per μm at 0.54 eV, and at 1.04 eV all of them do, a spread of 0.50 eV. By axis, it is first reached at 0.54 eV across c and 1.04 eV along c.", "Up to 8 eV, the mean ε₂, smoothed by 0.1 eV, has peaks of 7.3 at 1.6 eV and 22 at 3.1 eV.", "Light of 589 nm lies above the direct gap, so the index there is the real part of a complex one, which we haven't tested and which can change fast with the wavelength. The mean index rises by 0.5754 from 656 to 486 nm, for an Abbe number of 4.6, which doesn't count, since the crystal absorbs at or near those wavelengths.", "Sunlight (AM1.5G) offers 65.7 mA/cm² above the band gap of 0.53 eV, of which a film 500 nm thick on a mirror, with no reflection at its front, absorbs 64.0. With only the radiative loss of a perfect absorber with that gap, a film's efficiency would be 16.0%. That is as uncertain as the absorption near the edge.", "The shift exceeds the gap that it corrects, so the strength of the absorption near the edge is uncertain. If p, d or f levels of Hg and Sb form a band edge, spin–orbit coupling mixes them, which can shrink the spread between polarisations.", "Spin–orbit coupling, which is left out, narrows the least direct gap by 0.23 eV, and may move the onsets by as much. A solar cell's efficiency could be far from this one.", "Spin–orbit coupling may invert these bands, which would make this spectrum's edge false.", "The onsets share the error of HSE06's gap. In our tests on 27 semiconductors to which it gave under 1 eV, HSE06 missed the measured gap by 0.2 eV on average.", "The remaining notes are on the crystal's structure and ground state.", "In r²SCAN+rVV10, a gap as narrow as this crystal's is often half the real one, or less."]}, "run_times": {"this_property": ["HSE06 single point (4 atoms, 144 k-points): 16 s on 16 vCPUs (Intel Xeon).", "HSE06 single point with band energies (4 atoms, 144 k-points, bands at 3 k-points): 13 s on 16 vCPUs (AMD EPYC).", "r²SCAN+rVV10 single point with independent-particle optics (4 atoms, 448 k-points, 48 bands, k·p interpolation between the k-points): 54 s on 4 vCPUs (Intel Xeon).", "r²SCAN+rVV10 single point with independent-particle optics (4 atoms, 448 k-points, 1 k-point for the optics, 11 empty bands): 31 s on 4 vCPUs (Intel Xeon).", "Together these used 13 vCPU-minutes."]}}